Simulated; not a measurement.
{"formula": "Mg8Pd2Au", "space_group": "Immm", "property": "plasma frequency and Fermi velocity", "method": {"name": "r²SCAN", "program": "The DFT code and BoltzTraP2 26.3.1", "known_error": "In our tests on 28 metals, its plasma frequencies missed the measured ones by 13% in the median and were mostly too high, most of all in the magnets Fe and FeSn, at 1.7 and 2.6 times the measured."}, "notes": ["BoltzTraP2 interpolated the bands from 3306 irreducible k-points. The sums over the Fermi surface are at 300 K, without spin–orbit coupling. The plasma frequency is Drude's, unscreened. All electrons are taken to have one mean free path λ, which isn't calculated. Correlations that make electrons heavier are left out."], "structure": {"cell": {"a": 4.45, "b": 7.346, "c": 12.616}, "sites": [["Mg", "4g", 0, 0.3098, 0], ["Mg", "4i", 0, 0, 0.1453], ["Mg", "8l", 0, 0.2176, 0.341], ["Pd", "4j", 0.5, 0, 0.3088], ["Au", "2b", 0, 0.5, 0.5]], "relaxed_in": "r²SCAN", "starting_structure": "a calculated one from the Alexandria database"}, "values": {"plasma_frequency_eV": 5.78, "rms_fermi_velocity_1e5_m_per_s": 8.55, "resistivity_times_mean_free_path_1e-16_ohm_m2": 13.3, "lowest_plasma_frequency_eV": 4.65, "highest_plasma_frequency_eV": 6.58, "resistivity_times_mean_free_path_along_best_axis_1e-16_ohm_m2": 11.0, "resistivity_times_mean_free_path_along_worst_axis_1e-16_ohm_m2": 19.0}, "ground_state": {"method": "r²SCAN", "program": "dft", "energy_above_hull_meV_per_atom": 32, "magnetic_order": "none"}, "notes_on_the_results": {"notes": ["The plasma frequency is 6.58 eV along a, 5.94 along b and 4.65 along c, with a root mean square of 5.78. On their own k-mesh, these sums have 0.33 states per eV and atom at the Fermi level.", "The resistivity times λ is 11.0 × 10⁻¹⁶ Ω m² along a, 12.2 along b and 19.0 along c, with a harmonic mean of 13.3."]}, "run_times": {"this_property": ["r²SCAN single point with band energies, 11 runs (11 atoms, 240 k-points): from 9 s (bands at 77 k-points) to 22 s (bands at 1,151 k-points) on 16 vCPUs (AMD EPYC), summing to 3.0 min.", "BoltzTraP2, band interpolation and Boltzmann transport, 4 runs (11 atoms, 6 bands): from 8 s (77 irreducible k-points) to 14 s (1,151 irreducible k-points) on 4 vCPUs (Intel Xeon), summing to 41 s.", "BoltzTraP2, band interpolation and Boltzmann transport (11 atoms, 6 bands, 3,306 irreducible k-points): 35 s on 32 vCPUs (AMD EPYC).", "Together these used 69 vCPU-minutes."]}}